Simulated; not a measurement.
{"step": "the S vacancy + H₂ → 2 H on its cations", "site": "a vacancy of S", "place": "1.5 Å into the monolayer MoS₂ from interface 1, monolayer MoS₂ under h-BN", "stack": "h-BN on monolayer MoS₂", "series": ["the reactions of one S vacancy (at S42, a vacancy of S) in a stack of h-BN on monolayer MoS₂, by the reagent"], "model": "The clean cell has 330 atoms and is 11.4 × 19.8 Å in the plane. It repeats 6 Å of monolayer MoS₂ and 10 Å of h-BN, with no vacuum. The periodic stack alternates unstrained monolayer MoS₂ with three layers of h-BN, which are turned to fit its cell and compressed by about 0.3%. No bond crosses the van der Waals gaps. Its atoms and its period were relaxed in r²SCAN+rVV10, from one relative shift of the layers.", "method": "Plane-wave PAW DFT in our DFT code, with waves that fade out about a cutoff of 510 eV and end at 561, the one k-point (¼, ¼, ¼) and 0.01 eV of Gaussian smearing. A model of springs sketched routes for this step, with its possible partners and the sides from which they meet. A learned potential followed those, and proposed 2 routes. The meta-GGA r²SCAN took a single point at each one's top, and relaxed the ends of each, with all atoms free in a fixed lattice. It ran a climbing-image nudged elastic band of five inner images on 2 of them, and the one with about the lowest top is given, with a preference for the named bonds and for low ends. The screened hybrid HSE06 then relaxed that route's ends and band again. The values in the double range-separated hybrid HISS are single points on HSE06's structures. The values in the GGA RPBE are single points on r²SCAN's structures. In this stack r²SCAN has rVV10 and HSE06 has D3(BJ), and the others have no dispersion. The periodic images of each stage's fitted dipole are removed by this study's own model of layered dielectrics. In the model that corrects for periodic images, the sheet has its bulk crystal's permittivities over one layer's spacing, and a further 0.6 Å of vacuum, with smoothed edges, parts it from the insulator on each side. That width was fitted to the far atoms' potentials in 58 charged states of such stacks with glasses, and in five with h-BN. Every functional's start, top and end were solved with a search for lower electronic states. This is one step at one site of one model, and another mechanism can be lower. The energies have no vibrations, tunnelling or temperature.", "known_errors": "Against 10 measured activation energies of H₂'s reaction with dangling bonds and of the H's loss, with zero-point terms, HSE06 was 0.35 eV off on average (16% of their size). That missed our marks, but beat predicting no change between like cases. The others' mean misses were: HISS 0.36 eV (17%), r²SCAN 0.39 eV (18%). At the Si and Ge of a channel, its barriers counted from H₂ in the gas were on average 0.33 eV too low (21%), and its energies to free an H atom 0.48 eV too high (18%). Some of the measured barriers count from H₂ dissolved in the oxide, which could move that first error by 0.1 eV (6%) either way. Those are all in Si, SiGe, SiC or SiO₂, and no other material's, passivant's or step's energy was checked. In 162 cases drawn at random, a wider search from another seed found a top over 0.1 eV lower in r²SCAN for 11, by up to 1.05 eV (65% of its barrier). In 124 cases, VASP's r²SCAN barrier on the same structures differed by 0.01 eV on average (0.9%). A site alone was relaxed once from the clean stack's structure, with no search for lower forms. ", "notes": ["In HSE06 and r²SCAN an atom over 5 Å away moves by over 0.4 Å between the ends, so the energies may include a change in the stack itself.", "In HSE06, HISS and r²SCAN the top is lower with more unpaired spins than the path had, and has that state's energy, without a relaxation of its own.", "In HISS the start is lower with more unpaired spins than the path had, and has that state's energy, without a relaxation of its own."], "conventions": "The reaction energy is the end's less the start's. Each is this route's own local minimum, with the reactants or the products side by side, and their lowest form can lie well under it. Atoms keep their numbers in the clean stack, but for added ones and the site's own H, which follow those, and z runs across the layers. Each near atom is given in one periodic image, so a bond may cross the cell's edge. An IAO charge is an atom's charge in our DFT code's intrinsic atomic orbitals.", "bonds_in_HSE06": {"broken": ["H331–H332"], "formed": ["Mo1–H332", "Mo41–H331", "Mo60–H332"]}, "barrier_eV": {"HSE06": 0.23, "HISS": 0.1, "r²SCAN": 0.38, "RPBE": 0.32}, "reverse_barrier_eV": {"HSE06": 1.1, "HISS": 0.93, "r²SCAN": 0.96, "RPBE": 0.9}, "reaction_energy_eV": {"HSE06": -0.87, "HISS": -0.83, "r²SCAN": -0.58, "RPBE": -0.58}, "eV over the neutral site alone and H₂ in the gas": {"start": {"HSE06": 0.29, "HISS": 0.46, "r²SCAN": 0.29, "RPBE": 0.78}, "top": {"HSE06": 0.52, "HISS": 0.56, "r²SCAN": 0.67, "RPBE": 1.1}, "end": {"HSE06": -0.58, "HISS": -0.37, "r²SCAN": -0.29, "RPBE": 0.2}}, "agreement_of_the_functionals": {"spread_of_the_barrier": "0.28 eV, or 122% of HSE06's barrier", "all_give_the_reaction_energy_one_sign": true}, "paths": {"HSE06": {"distance_along_it_angstrom": [0.0, 1.71, 3.65, 5.61, 7.41, 9.32, 11.64], "uncorrected_energy_eV": [0.0, 0.01, 0.0, 0.28, -0.84, -0.87, -0.87], "lengths_angstrom": {"Mo1–H332": [3.1, 3.5, 3.2, 2.86, 1.86, 1.87, 1.86], "Mo41–H331": [3.3, 3.3, 3.38, 2.38, 1.68, 1.67, 1.68], "Mo60–H331": [3.76, 3.27, 3.81, 3.5, 2.82, 2.72, 2.71], "Mo60–H332": [3.11, 3.72, 3.13, 2.86, 1.86, 1.86, 1.86], "H331–H332": [0.74, 0.74, 0.74, 0.77, 1.74, 1.75, 1.75]}}, "r²SCAN": {"distance_along_it_angstrom": [0.0, 1.62, 3.37, 4.92, 6.53, 8.24, 10.3], "uncorrected_energy_eV": [0.0, 0.0, 0.0, 0.39, -0.45, -0.57, -0.58], "lengths_angstrom": {"Mo1–H332": [3.24, 3.28, 3.24, 2.79, 1.88, 1.87, 1.86], "Mo41–H331": [3.27, 3.37, 3.33, 2.31, 1.69, 1.68, 1.69], "Mo60–H331": [3.77, 3.79, 3.81, 3.45, 2.86, 2.71, 2.7], "Mo60–H332": [3.22, 3.2, 3.16, 2.8, 1.88, 1.85, 1.85], "H331–H332": [0.74, 0.74, 0.74, 0.77, 1.59, 1.72, 1.72]}}}, "hydrogen's_vibrations_in_r²SCAN": {"moving_atoms_with_all_others_held": ["H331", "H332"], "harmonic_modes_per_cm": {"start": [139, 194, 250, 337, 652, 4406], "top": ["570i", 430, 485, 565, 839, 3793], "end": [588, 649, 918, 1174, 1243, 1873], "H₂ in the gas": [4437]}, "zero_point_energy_to_add_eV": {"barrier": {"H": 0.008, "D": 0.006}, "top_over_H₂_in_the_gas": {"H": 0.1, "D": 0.07}, "reverse_barrier": {"H": -0.021, "D": -0.015}, "reaction_energy": {"H": 0.029, "D": 0.021}}}, "rates": {"about": "Estimates as (kT/h) exp(−barrier/kT), with any zero-point term above, and with no entropy or tunnelling. They are for atoms that already lie as at that end, so the supply of a reactant isn't in them. A barrier under 0.15 eV has none, nor has a path with no top between its ends, or an end that is held or that lies over a dip. The isotope ratio is from the harmonic partition functions of the modes above. An error of 0.1 eV is a factor of 18 at 125 °C, and of 6 at 400 °C.", "forward at 125 °C": {"log10_per_second": {"HSE06": 9.9, "r²SCAN": 8.0, "RPBE": 8.8}, "spread_in_decades": 1.9, "rate_over_that_with_D_for_every_moving_H": 1.6}, "forward at 400 °C": {"log10_per_second": {"HSE06": 11.4, "r²SCAN": 10.2, "RPBE": 10.7}, "spread_in_decades": 1.2, "rate_over_that_with_D_for_every_moving_H": 1.6}, "reverse at 125 °C": {"log10_per_second": {"HSE06": -0.7, "HISS": 1.4, "r²SCAN": 1.0, "RPBE": 1.8}, "spread_in_decades": 2.5, "rate_over_that_with_D_for_every_moving_H": 1.0}, "reverse at 400 °C": {"log10_per_second": {"HSE06": 5.1, "HISS": 6.3, "r²SCAN": 6.1, "RPBE": 6.6}, "spread_in_decades": 1.5, "rate_over_that_with_D_for_every_moving_H": 1.1}}, "electrons_in_HSE06": {"gap of monolayer MoS₂, eV": 2.12, "start": {"iao_charges": {"H331": -0.01, "H332": -0.01, "Mo41": 0.39, "Mo1": 0.39, "Mo60": 0.37}, "localised orbitals over the valence edge of monolayer MoS₂": [{"eV": 0.15, "spin": "both", "filling": 1.0, "largest_shares": {"Mo60": 0.1, "Mo1": 0.09, "Mo41": 0.09, "H332": 0.04}}, {"eV": 1.72, "spin": "both", "filling": 0.0, "largest_shares": {"Mo41": 0.25, "Mo1": 0.18, "Mo60": 0.12}}]}, "top": {"iao_charges": {"H331": 0.03, "H332": -0.01, "Mo41": 0.42, "Mo1": 0.37, "Mo60": 0.37}, "hirshfeld_spins": {"Mo1": 0.5, "Mo60": -0.5}, "localised orbitals over the valence edge of monolayer MoS₂": [{"eV": 0.29, "spin": "up", "filling": 1.0, "largest_shares": {"Mo1": 0.29, "Mo60": 0.06, "H332": 0.06}}, {"eV": 0.3, "spin": "down", "filling": 1.0, "largest_shares": {"Mo60": 0.28, "Mo1": 0.06, "H332": 0.06}}, {"eV": 1.81, "spin": "up", "filling": 0.0, "largest_shares": {"Mo41": 0.2, "Mo60": 0.14, "Mo1": 0.13, "H332": 0.05}}]}, "end": {"iao_charges": {"H331": -0.11, "H332": -0.17, "Mo41": 0.35, "Mo1": 0.45, "Mo60": 0.45}, "localised orbitals over the valence edge of monolayer MoS₂": [{"eV": 1.69, "spin": "both", "filling": 0.0, "largest_shares": {"Mo1": 0.24, "Mo60": 0.23, "H332": 0.06, "Mo41": 0.05}}]}}, "ends_in_HSE06": {"start": [{"atom": "H331", "bonds_angstrom": {"H332": 0.74}}, {"atom": "H332", "bonds_angstrom": {"H331": 0.74}}, {"atom": "Mo41", "bonds_angstrom": {"S43": 2.353, "S25": 2.368, "S73": 2.368, "S72": 2.381, "S24": 2.382}}, {"atom": "Mo1", "bonds_angstrom": {"S43": 2.351, "S3": 2.368, "S78": 2.37, "S77": 2.382, "S2": 2.383}}, {"atom": "Mo60", "bonds_angstrom": {"S43": 2.35, "S5": 2.37, "S46": 2.371, "S45": 2.382, "S4": 2.384}}], "end": [{"atom": "H331", "bonds_angstrom": {"Mo41": 1.676}}, {"atom": "H332", "bonds_angstrom": {"Mo60": 1.859, "Mo1": 1.861}, "bond_angles_degrees": [109.0]}, {"atom": "Mo41", "bonds_angstrom": {"H331": 1.676, "S24": 2.375, "S72": 2.377, "S73": 2.382, "S25": 2.383, "S43": 2.402}}, {"atom": "Mo1", "bonds_angstrom": {"H332": 1.861, "S3": 2.351, "S43": 2.36, "S2": 2.365, "S77": 2.391, "S78": 2.418}}, {"atom": "Mo60", "bonds_angstrom": {"H332": 1.859, "S5": 2.349, "S43": 2.364, "S4": 2.366, "S45": 2.389, "S46": 2.416}}]}, "near_atoms_in_HSE06_angstrom": {"start": {"H332": [0.03, 0.19, 0.55], "H331": [-0.37, -0.3, 0.94], "Mo41": [-1.79, -0.33, -2.03], "Mo1": [1.2, -1.07, -2.03], "Mo60": [0.35, 1.88, -2.04], "S72": [-2.23, -2.05, -0.45], "S24": [-3.09, 0.9, -0.46], "B79": [1.32, 0.28, 3.0], "S45": [-0.94, 3.11, -0.45], "S77": [0.77, -2.79, -0.45], "N241": [0.23, 1.22, 3.04], "N238": [1.05, -1.14, 3.0], "B190": [-1.13, 0.75, 3.02], "N187": [-1.4, -0.67, 3.02], "B328": [-0.31, -1.61, 3.0], "S2": [2.92, -0.57, -0.45], "S4": [2.06, 2.37, -0.45], "S43": [-0.08, 0.16, -3.57], "Mo76": [-0.95, -3.35, -1.98], "Mo44": [-2.7, 2.67, -1.99], "S73": [-2.29, -2.1, -3.52], "S25": [-3.16, 0.9, -3.53], "Mo10": [3.41, 1.16, -1.99], "S78": [0.82, -2.87, -3.52], "S46": [-0.94, 3.21, -3.52], "Mo71": [-4.04, -2.61, -1.95], "Mo23": [-4.91, 0.41, -1.96], "S3": [2.99, -0.62, -3.52], "S5": [2.1, 2.45, -3.52], "Mo38": [2.11, -4.13, -1.94], "Mo61": [-0.52, 4.97, -1.94], "Mo59": [4.3, -1.86, -1.95], "Mo13": [2.55, 4.21, -1.95]}, "top, those over 0.1 Å from the start": {"H332": [0.0, 0.0, 0.0], "H331": [-0.61, -0.19, 0.43], "Mo41": [-1.34, -0.39, -1.83], "Mo1": [1.71, -1.1, -2.01], "Mo60": [0.86, 1.84, -2.02], "S72": [-1.85, -2.21, -0.37], "S24": [-2.75, 0.89, -0.38], "B79": [1.19, 0.3, 2.87], "S45": [-0.45, 3.07, -0.44], "S77": [1.25, -2.84, -0.43], "N241": [0.1, 1.25, 2.87], "N238": [0.92, -1.11, 2.86], "B190": [-1.26, 0.78, 2.89], "N187": [-1.53, -0.64, 2.86], "B328": [-0.44, -1.59, 2.87], "S2": [3.39, -0.6, -0.42], "S4": [2.55, 2.32, -0.42], "S43": [0.33, 0.09, -3.47], "Mo76": [-0.52, -3.42, -1.92], "Mo44": [-2.25, 2.62, -1.93], "S73": [-1.83, -2.11, -3.41], "S25": [-2.67, 0.81, -3.42], "Mo10": [3.87, 1.12, -1.98], "S78": [1.24, -2.93, -3.48], "S46": [-0.5, 3.14, -3.49], "Mo71": [-3.61, -2.68, -1.91], "Mo23": [-4.48, 0.35, -1.92], "S3": [3.45, -0.67, -3.52], "S5": [2.57, 2.41, -3.52], "Mo38": [2.56, -4.2, -1.93], "Mo61": [-0.06, 4.91, -1.94], "Mo59": [4.75, -1.92, -1.93], "Mo13": [3.01, 4.15, -1.94]}, "end, those over 0.1 Å from the start": {"H332": [1.58, 0.47, -0.87], "H331": [-0.09, -0.04, -0.69], "Mo41": [-1.1, -0.32, -2.0], "Mo1": [2.1, -0.96, -1.94], "Mo60": [1.26, 1.95, -1.94], "S72": [-1.49, -2.05, -0.42], "S24": [-2.35, 0.95, -0.43], "B79": [1.07, 0.27, 2.82], "S45": [-0.1, 3.18, -0.41], "S77": [1.6, -2.74, -0.41], "N241": [-0.02, 1.21, 2.83], "N238": [0.8, -1.15, 2.83], "B190": [-1.38, 0.74, 2.86], "N187": [-1.65, -0.67, 2.85], "B328": [-0.56, -1.62, 2.84], "S2": [3.83, -0.51, -0.4], "S4": [2.97, 2.48, -0.4], "S43": [0.73, 0.22, -3.46], "Mo76": [-0.16, -3.31, -1.93], "Mo44": [-1.89, 2.73, -1.94], "S73": [-1.48, -2.12, -3.51], "S25": [-2.37, 1.01, -3.52], "Mo10": [4.26, 1.24, -1.97], "S78": [1.62, -2.79, -3.45], "S46": [-0.11, 3.24, -3.45], "Mo71": [-3.23, -2.59, -1.95], "Mo23": [-4.11, 0.47, -1.97], "S3": [3.81, -0.56, -3.49], "S5": [2.93, 2.53, -3.49], "Mo38": [2.93, -4.07, -1.91], "Mo61": [0.31, 5.02, -1.91], "Mo59": [5.13, -1.81, -1.94], "Mo13": [3.39, 4.28, -1.92]}}, "other_routes_in_r²SCAN": ["Its top lies 0.00 eV over the given one's."], "run_times": ["r²SCAN relaxation in our DFT code (330 atoms): 127 s on 16 vCPUs (AMD EPYC).", "r²SCAN single point with a search for lower states in our DFT code (330 atoms): 428 s on 16 vCPUs (AMD EPYC).", "sketches of the reaction's routes from a model of springs: 4 s on 2 vCPUs (AMD EPYC).", "searches for saddles and their ends with a learned potential, and not DFT (331 atoms): 22 s on one shared H100.", "r²SCAN single point in our DFT code, 2 runs (331 atoms): 111 to 118 s each on 16 vCPUs (Intel Xeon).", "r²SCAN relaxation of a reaction's end in our DFT code, 5 runs (329 to 331 atoms): 24 to 40 s each on one H100.", "r²SCAN elastic band in our DFT code, 2 runs (331 atoms): 77 to 132 s each on one H100.", "r²SCAN single point with a search for lower states in our DFT code, 6 runs (329 to 331 atoms): 28 to 49 s each on one H100.", "HSE06 relaxation in our DFT code (330 atoms): 251 s on 32 vCPUs (AMD EPYC).", "HSE06 single point with a search for lower states in our DFT code (330 atoms): 51 s on one H200.", "HSE06 relaxation of a reaction's end in our DFT code, 3 runs (329 to 331 atoms): 20 to 34 s each on one H100.", "HSE06 elastic band in our DFT code (331 atoms): 260 s on one H100.", "HSE06 single point with a search for lower states in our DFT code, 6 runs (329 to 331 atoms): 63 to 123 s each on one H100.", "HISS single point with a search for lower states in our DFT code, 7 runs (329 to 331 atoms): 85 to 395 s each on one H100.", "RPBE single point with a search for lower states in our DFT code, 7 runs (329 to 331 atoms): 13 to 30 s each on one H100.", "r²SCAN displacements of hydrogen in our DFT code, 3 runs (331 atoms): 324 to 470 s each on 16 vCPUs (AMD EPYC)."]}